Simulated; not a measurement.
{"title": "On bare bixbyite In₂O₃(111), one In atom takes 1 CF₃COO", "sort": "removal by an acid", "process": "A model of a step in thermal atomic layer etching. Materials and reagents are varied systematically, so this pair needn't be a known or workable etch.", "surface": "bare bixbyite In₂O₃(111). The reacting atom is one of the top In atoms, chosen for its low coordination. It starts with 5 O as neighbours.", "notation": "Each energy is that of its equation's right side less the left, so it's negative where energy is released. What isn't in square brackets is a gas.", "series": [{"series": "On oxides, a metal atom takes 1 CF₃COO", "what_changes": "the surface", "here": "bare bixbyite In₂O₃(111)"}, {"series": "On the (111) face of a bixbyite oxide, a metal atom takes 1 CF₃COO", "what_changes": "the compound", "here": "In₂O₃"}, {"series": "On bare bixbyite In₂O₃(111), one In atom takes 1 of an anionic ligand", "what_changes": "the ligand", "here": "CF₃COO"}, {"series": "On bare bixbyite In₂O₃(111), one In atom takes one CF₃COO after another", "what_changes": "their number", "here": 1}], "method": {"slab": "The slab was cut from the bulk crystal, with 3 trilayers, of which the lowest is held. Its back is bare and relaxed. For this record DFT relaxed all but the 40 held atoms of the slab's 120 (In₄₈O₇₂), in a periodic cell of 14.32 by 14.32 Å at 120° (1.78 nm²) that is 27.5 Å high.", "dft": "Plane-wave PAW DFT in our DFT code, with a cutoff of 570 eV (around which the plane waves fade out), the Γ point alone, Gaussian smearing of 0.02 eV and a dipole correction. Each gas is one molecule in a box, at the same cutoff. Structures were converged on r²SCAN+rVV10's own forces, to 0.03 eV/Å unless a doubt says otherwise, by our optimiser, in which a learned potential only chooses the next point. Each energy is then a single point with a search for lower electronic states, magnetic ones included. The values in HSE06-D3(BJ), rev-vdW-DF2, RPBE and ωB97M-V are such single points on r²SCAN+rVV10's structures, and not those methods' own minima or saddles. RPBE has no dispersion term, so can put a state that dispersion binds, as it does a large adsorbed molecule, far too high.", "search": "Each changed surface was searched with the potential PET-MAD-S 1.6, learned from r²SCAN without spin, with D3(BJ) added, in 480 relaxations from random starts, short hot dynamics, ligands placed anew, hops of anions and hops of protons. Only forms in which every ligand is whole and bonded to the reacting atom, and no other metal atom has moved by over 1.6 Å, were counted. Those counts include a deeper search, from new starts and with more moves of anions, for the surface with 1 CF₃COO on its In atom and 1 H on its O atoms. Molecules' shapes and spins were searched with the learned potential OrbMol-v2. DFT relaxed the lowest one or few of each, and its own lowest is given. A lower form may exist."}, "known_errors": ["This sort missed our check against whether acetylacetone etches oxide powders continuously, a little or not at all, which tests only an order. Over 9 cases, the energy of an atom's whole removal from one flat face in r²SCAN+rVV10 put 7 of 20 like pairs (35%) in the measured order, where the mark was 75% and chance gives 50%. So these energies alone don't tell which oxides an acid etches. No other acid was tested. Split afterwards, 4 of 6 pairs of one valence were right, but only 3 of the other 14. The likely reason is that these energies lack the entropy of the gas that is used up, and so favour a metal that takes more ligands.", "A search with twice the effort and another seed led DFT to a form of one of the changed surfaces over 0.1 eV lower in 11 of 46 repeated cases (by up to 1.33 eV). Those repeats were made without any deeper search. On halides, slabs with 1.5 to 2.1 times the atoms changed 12 cases' energies by 0.076 eV on average (2.1% of their mean size), and by at most 0.22. VASP, on the same structures and where it found the same total moments, changed 26 cases' energies by 0.035 eV on average (1.3% of their mean size), and by at most 0.18. A finer k-mesh changed 24 cases' energies by 0.007 eV on average (0.2% of their mean size), and by at most 0.08.", "With two or more ligands on the atom, one search alone can miss a far lower form. ", "Molecules and crystals passed our check of the changes between like cases, against measured or tabulated enthalpies, which include the vibrations that these energies lack. r²SCAN+rVV10's mean errors, with their shares of the enthalpies' mean size, were 0.17 eV (5%) for 19 sublimations of halides, 0.10 eV (9%) for 13 gaseous dimers and adducts, 0.31 eV (33%) for 9 gas reactions that each exchange two to four F for Cl (half of it from InF₃ alone) and 0.33 eV (35%) for 4 reactions that form gaseous acetylacetonates. In the first two groups its values mostly lie above the enthalpies. On r²SCAN+rVV10's structures the four shares were 4, 8, 50 and 52% in HSE06-D3(BJ); 11, 10, 39 and 46% in rev-vdW-DF2; 43, 42, 41 and 53% in RPBE; 4, 5, 35 and 24% in ωB97M-V.", "Energies are electronic ones, extrapolated to no smearing, with no zero-point, thermal or entropy terms and no spin–orbit coupling. They hold for this slab and coverage, and the slab's size wasn't varied for this case.", "These are differences between minima. No barrier was calculated, nor any decomposition of the ligands, and each gas is the one written molecule, though some would condense or form larger ones."], "values": [{"quantity": "energy to take up the last ligand from its acid", "definition": "[the starting surface] + CF₃COOH → [the surface with 1 CF₃COO on its In atom and 1 H on its O atoms]", "eV": {"r²SCAN+rVV10": -2.49, "HSE06-D3(BJ)": -2.4, "rev-vdW-DF2": -2.0, "RPBE": -1.19, "ωB97M-V": -2.54}, "agreement": "The 4 methods with dispersion agree on the sign, and span 0.54 eV, or 22% of r²SCAN+rVV10's value. RPBE, without dispersion, has the same sign as r²SCAN+rVV10."}], "notes": ["In the search for the surface with 1 CF₃COO on its In atom and 1 H on its O atoms, the learned potential met a form 0.42 eV below its own lowest, in which a ligand was no longer bonded to the reacting atom, and which DFT didn't calculate. That form was passed over, so the state may be metastable."], "states": {"about": "All of these are r²SCAN+rVV10's, unless a key names another method. An atom's number is its place in the cell, and a bonded neighbour is any atom within about 1.3 times the sum of the covalent radii. A slab's gap and edges are those of the whole thin slab at its k-points, surface states and underside included, so they aren't the material's own. The dipole is the whole cell's, and is positive where its positive end is on top. Numbers differ from state to state. Positions are those of the reacting atom, its ligands and their bonded neighbours, or of the atoms around a vacancy, with the vacuum along +z.", "each": [{"state": "the starting surface", "formula": "In₄₈O₇₂", "bonded_neighbours_Å": {"In107": "O116 2.10, O78 2.13, O109 2.13, O110 2.15, O89 2.30"}, "bonds_that_tie_it_to_the_surface_Å": {"In107": [2.1, 2.13, 2.13, 2.15, 2.3]}, "bader_charges_e": {"In107": 1.91}, "gap_eV": {"r²SCAN+rVV10": 1.42, "HSE06-D3(BJ)": 2.39}, "band_edges_from_the_vacuum_eV": {"r²SCAN+rVV10": {"highest_filled": -6.51, "lowest_empty": -5.09}, "HSE06-D3(BJ)": {"highest_filled": -7.19, "lowest_empty": -4.8}}, "dipole_e_Å": 0.0, "positions_Å": "O78 5.51 3.12 10.99; O89 3.23 4.23 12.35; In107 5.17 3.21 13.09; O109 6.97 2.15 13.48; O110 5.53 5.29 13.48; O116 3.66 1.83 13.58"}, {"state": "the surface with 1 CF₃COO on its In atom and 1 H on its O atoms", "formula": "In₄₈C₂HO₇₄F₃", "other_starts_relaxed_by_dft_lie_higher_by_eV": [0.01, 0.14], "bonded_neighbours_Å": {"In107": "O116 2.10, O109 2.15, O110 2.15, O78 2.21, O89 2.33, O122 2.36", "H121": "O119 0.96"}, "bonds_that_tie_it_to_the_surface_Å": {"In107": [2.1, 2.15, 2.15, 2.21, 2.33]}, "ligands'_bonds_to_metal_atoms_Å": ["CF₃COO: O122–In107 2.36, O128–In105 2.20"], "rise_from_its_starting_place_Å": 0.11, "bader_charges_e": {"In107": 1.98, "O122": -1.23, "O128": -1.26, "sum over the ligands": -0.79}, "gap_eV": {"r²SCAN+rVV10": 1.47, "HSE06-D3(BJ)": 2.46}, "band_edges_from_the_vacuum_eV": {"r²SCAN+rVV10": {"highest_filled": -6.72, "lowest_empty": -5.24}, "HSE06-D3(BJ)": {"highest_filled": -7.43, "lowest_empty": -4.97}}, "dipole_e_Å": -0.19, "positions_Å": "O78 5.53 3.11 11.02; O89 3.26 4.26 12.28; In105 1.88 2.80 13.03; In107 5.16 3.25 13.20; O109 6.98 2.16 13.51; O110 5.58 5.36 13.35; O116 3.70 1.76 13.43; O119 -0.04 1.95 14.03; H121 -0.08 2.02 14.99; O122 4.22 3.87 15.27; C123 3.05 4.11 15.57; C124 2.82 4.90 16.89; F125 3.88 4.91 17.68; F126 1.78 4.42 17.58; F127 2.53 6.18 16.56; O128 1.97 3.89 14.94"}, {"state": "CF₃COOH", "formula": "C₂HO₂F₃", "bonded_neighbours_Å": {"H1": "O2 0.97"}, "bader_charges_e": {"H1": 0.61, "O8": -1.18}}]}, "run_times": ["r²SCAN+rVV10 relaxation in our DFT code, with the learned potential PET-MAD choosing the steps, 4 runs (120 to 128 atoms): 43 to 121 s each on 16 vCPUs (AMD EPYC, Intel Xeon).", "r²SCAN+rVV10 single point in our DFT code, with a search for lower electronic states, 4 runs (120 to 128 atoms): 70 to 132 s each on 16 vCPUs (AMD EPYC).", "search for low forms with the learned potential PET-MAD and D3(BJ), 3 runs (122 to 128 atoms): 1,758 to 3,208 s each on 16 vCPUs (AMD EPYC).", "search for low forms with the learned potential PET-MAD and D3(BJ), 2 runs (120 to 122 atoms): 1,525 to 2,192 s each on 32 vCPUs (AMD EPYC).", "rev-vdW-DF2 single point in our DFT code, with a search for lower electronic states, 2 runs (120 to 128 atoms): 56 to 76 s each on 16 vCPUs (AMD EPYC).", "RPBE single point in our DFT code, with a search for lower electronic states, 2 runs (120 to 128 atoms): 35 to 111 s each on 16 vCPUs (AMD EPYC, Intel Xeon).", "HSE06-D3(BJ) single point in our DFT code, with a search for lower electronic states (120 atoms): 15 s on one H100.", "ωB97M-V single point in our DFT code, with a search for lower electronic states, 2 runs (120 to 128 atoms): 31 to 37 s each on one H200.", "HSE06-D3(BJ) single point in our DFT code, with a search for lower electronic states (128 atoms): 17 s on one H200.", "search for a molecule's low forms with the learned potential OrbMol-v2 (8 atoms): 22 s on 8 vCPUs (AMD EPYC).", "r²SCAN+rVV10 relaxation of a molecule in our DFT code, with the learned potential OrbMol-v2 choosing the steps (8 atoms): 20 s on 16 vCPUs (AMD EPYC).", "r²SCAN+rVV10 single point of a molecule in our DFT code, with a search for lower electronic states (8 atoms): 38 s on 8 vCPUs (AMD EPYC).", "rev-vdW-DF2 single point of a molecule in our DFT code, with a search for lower electronic states (8 atoms): 27 s on 8 vCPUs (AMD EPYC).", "RPBE single point of a molecule in our DFT code, with a search for lower electronic states (8 atoms): 14 s on 8 vCPUs (AMD EPYC).", "HSE06-D3(BJ) single point of a molecule in our DFT code, with a search for lower electronic states (8 atoms): 15 s on one H200.", "ωB97M-V single point of a molecule in our DFT code, with a search for lower electronic states (8 atoms): 19 s on one H200."]}